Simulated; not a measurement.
{"formula": "La3Se2S", "space_group": "Immm", "property": "optical response and colour of a metal", "method": {"name": "r²SCAN+rVV10", "program": "dft", "known_error": "In our tests on 21 metals, its reflectance near 633 nm missed the measured one by 4 percentage points in the median, but by 19 to 28 in copper, TiN and AuAl₂, and in an earlier test by 38 in VN."}, "notes": ["The spectrum is that of independent particles, without local fields or spin–orbit coupling. The free electrons' damping isn't calculated, but taken as 0.1 eV. The transitions between bands are smeared by 0.1 eV, and their lifetimes, which would smooth peaks and dips, are left out.", "A reflectance is a flat surface's at normal incidence, and the colour is that of its mirror reflection in daylight. They and ε are means over polarisations. The film is free-standing and has that mean ε, and the sunlight is AM1.5G. The sphere is far smaller than the wavelength, and a value for a range is a mean over photon energy. The dip is the lowest clear local minimum from 390 to 750 nm, and its place is only rough.", "r²SCAN+rVV10 misplaces the f levels of La, so the transitions from or to them are unreliable.", "The lowest plasmon is taken as the first energy at which ε₁ rises through zero with an ε₂ under 2, or under 5 if that zero is sharp. The strongest peak of energy loss can lie far higher. Over 8 eV ε₁ often grazes zero, so the plasmon can be many eV wide, and another zero could have counted. Its energy hasn't been tested against measurement."], "caution": "The crystal's structure or ground state is in some doubt; see the notes after the results.", "structure": {"cell": {"a": 4.242, "b": 6.013, "c": 12.767}, "sites": [["La", "2a", 0, 0, 0], ["La", "4i", 0, 0, 0.3418], ["Se", "4j", 0.5, 0, 0.1697], ["S", "2d", 0.5, 0, 0.5]], "relaxed_in": "r²SCAN+rVV10", "starting_structure": "a calculated one from the Alexandria database"}, "values": {"unscreened_plasma_energy_of_free_electrons_eV": 5.1, "least_unscreened_plasma_energy_over_polarisations_eV": 4.49, "polarisation_of_plasmon_and_onset": "along b", "lowest_plasmon_eV": 11.6, "interband_onset_eV": null, "reflectance_percent": {"450 nm": 20, "550 nm": 19, "633 nm": 47, "650 nm": 54}, "permittivity_at_633_nm": {"ε1": -1.9, "ε2": 2.2}, "dip_in_reflectance": {"wavelength_nm": 550, "reflectance_percent": 19}, "interband_ε2": {"0.5 eV": 22, "0.75 eV": 8.3, "1 eV": 4.1, "1.25 eV": 2.5, "1.5 eV": 2.3, "2 eV": 1.9, "3 eV": 1.9, "5 eV": 6.4}, "plasmonic_quality_−ε1/ε2_at_633_nm": 0.88, "colour_CIELAB": {"L*": 57, "a*": 17, "b*": 9, "C*": 19}, "sunlight_absorbed_by_an_opaque_piece_percent": 41, "daylight_through_a_10_nm_film_percent": 73, "width_of_hyperbolic_range_eV": 0.0, "absorption_of_a_small_sphere_in_water_um2_per_um3": {"400 to 700 nm": 39, "700 to 1350 nm": 16}, "mean_interband_ε2_from_800_to_2500_nm": 6.2}, "ground_state": {"method": "r²SCAN+rVV10", "program": "dft", "energy_above_hull_meV_per_atom": 9, "magnetic_order": "none"}, "notes_on_the_results": {"notes": ["The free electrons' plasma energy is 5.10 eV (5.2 along a, 5.5 along b and 4.5 along c). The plasmon is given for light polarised along b, where the crystal conducts best. That polarisation's ε₁ first rises through zero at 2.15 eV, but with an ε₂ of 2.5 that is too damped to count as a plasmon. With such a loss a zero counts only if its width is under a fifth of its energy, and this one's width is 0.59 eV. The lowest zero that is sharp, or has little loss, is the plasmon at 11.60 eV.", "Up to 8 eV, the mean ε₂ of the transitions between bands has local peaks of 3.7 at 2.5 eV and 9.1 at 6.0 eV. For light polarised along b, the ε₂ of the transitions between bands is already over 1 at 0.3 eV, the lowest energy that is looked at, so no onset is given. A clear window, in which it stays under 1 just above the plasmon, is looked for only where the plasmon lies under 5 eV.", "At 633 nm, depending on the polarisation, it reflects 48% along a, 46% along b and 48% along c, a contrast of 2 points.", "Between 0.5 and 5 eV, a small sphere of it in water absorbs with its most prominent peak at 1.85 eV, where its cross-section for each volume is 85 μm² per μm³ and ε is −3.1 + 2.2i. The sphere's plasmon needs ε₁ near −3.5 and a small ε₂.", "The remaining notes are on the crystal's structure and ground state.", "Another structure of this formula, one from OQMD in space group P-3m1, lies 6 meV per atom below the crystal."]}, "run_times": {"this_property": ["r²SCAN+rVV10 single point with independent-particle optics (6 atoms, 432 k-points, 118 bands, k·p interpolation between the k-points): 2.0 min on 4 vCPUs (AMD EPYC)."]}}